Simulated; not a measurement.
{"formula": "BiNiIO6", "space_group": "P-31c", "property": "phonon spectrum", "method": {"name": "harmonic phonons by finite displacements in r²SCAN", "program": "The DFT code for the forces and phonopy 4.13 for the interpolation, with our own scripts for the force constants and sums", "known_error": "In our tests of r²SCAN on magnetic insulators, mostly with a U, the highest optical frequency at Γ, without any longitudinal shift, was typically 1% from the measured one and at worst 35% (17 crystals), and the entropy, which lacks the spins' part, up to 22% too low (4)."}, "notes": ["The force constants are from frozen waves at 6 distinct wavevectors, on a superlattice that is at least 10 Å across.", "Its magnetic state has less symmetry than its space group, as has any distortion that comes with it, which can split modes, and where it makes two kinds of one named point, the softer is listed.", "The LO–TO splitting is from Born charges and ε∞ found by perturbation theory with PBEsol+U, on the crystal as relaxed in PBEsol+U, with a U of 6.2 eV on Ni, so the longitudinal modes and the highest frequency are less sure than the rest.", "The sums over the modes are given whether or not the crystal survives to each temperature, and leave out anharmonicity, thermal expansion and the spins' part.", "An instability between the calculated wavevectors could be missed, as could a weak one to a uniform strain.", "The Debye temperature is that of a Debye spectrum with the same mean frequency, and can lie far from the usual one, which rests on the sound waves.", "The dispersion's lines are in the reciprocal axes of the conventional cell, and run from Γ up to the wave that doubles the primitive cell. A point with * is interpolated, which is least sure for the lowest branches, and can make a real mode imaginary. At ζ = 0 the longitudinal modes have their shift for that direction. The moments make some equivalent directions unlike. Each line is only one of those, and its indices don't say which.", "The vibrations are calculated without spin–orbit coupling, which can shift them with such heavy atoms.", "The remaining notes are on the crystal's structure and ground state.", "With spin–orbit coupling a gap in r²SCAN is usually too narrow, so it needn't be nearer the real one than the gap without.", "r²SCAN can choose the wrong magnetic order, or give one to a crystal that really has none."], "caution": "The crystal's structure or ground state is in some doubt; see the notes after the results.", "values": {"has_imaginary_modes": false, "highest_frequency_cm-1": 715, "optical_frequencies_at_gamma_cm-1": [75, 75, 98, 98, 99, 104, 104, 127, 146, 165, 178, 187, 187, 218, 218, 236, 280, 280, 291, 291, 298, 311, 318, 318, 330, 331, 345, 386, 387, 416, 416, 438, 472, 472, 479, 480, 480, 506, 512, 543, 543, 579, 609, 609, 614, 614, 659, 659, 671, 684, 715], "frequencies_at_zone_boundary_cm-1": {"M": [41, 67, 72, 73, 82, 85, 86, 104, 107, 121, 128, 142, 169, 174, 203, 210, 216, 226, 239, 240, 250, 266, 279, 286, 300, 304, 335, 343, 348, 350, 411, 411, 425, 435, 440, 441, 463, 472, 473, 473, 538, 546, 557, 558, 575, 616, 616, 616, 633, 637, 660, 673, 695, 701], "A": [50, 50, 50, 50, 79, 79, 104, 104, 104, 104, 152, 152, 180, 180, 203, 203, 203, 203, 274, 274, 286, 286, 286, 286, 325, 325, 325, 325, 335, 335, 401, 401, 402, 402, 476, 476, 476, 476, 482, 482, 510, 510, 565, 565, 565, 565, 647, 647, 647, 647, 676, 676, 711, 711], "L": [72, 72, 78, 78, 80, 80, 88, 88, 115, 116, 133, 133, 173, 173, 206, 206, 228, 228, 243, 243, 256, 256, 284, 284, 300, 300, 338, 338, 350, 350, 422, 422, 425, 425, 434, 434, 468, 468, 473, 473, 544, 544, 576, 576, 585, 585, 593, 593, 647, 648, 669, 669, 697, 697]}, "dispersion_cm-1": {"(ζ, 0, 0)": {"ζ = 0": [0, 0, 0, 75, 76, 98, 98, 99, 104, 127, 141, 146, 165, 178, 187, 188, 218, 218, 236, 280, 287, 291, 291, 297, 311, 318, 320, 330, 331, 345, 387, 416, 416, 422, 438, 472, 479, 480, 480, 506, 507, 512, 543, 572, 579, 609, 614, 614, 659, 659, 671, 684, 690, 715], "ζ = 1/4*": [36, 56, 67, 77, 91, 94, 97, 106, 110, 115, 140, 142, 153, 162, 195, 196, 208, 211, 248, 272, 274, 288, 289, 291, 303, 320, 327, 335, 336, 340, 400, 410, 418, 430, 436, 459, 471, 472, 479, 481, 530, 534, 555, 571, 580, 585, 593, 628, 647, 655, 669, 679, 698, 707], "ζ = 1/2": [41, 67, 72, 73, 82, 85, 86, 104, 107, 121, 128, 142, 169, 174, 203, 210, 216, 226, 239, 240, 250, 266, 279, 286, 300, 304, 335, 343, 348, 350, 411, 411, 425, 435, 440, 441, 463, 472, 473, 473, 538, 546, 557, 558, 575, 616, 616, 616, 633, 637, 660, 673, 695, 701]}, "(ζ, ζ, 0)": {"ζ = 0": [0, 0, 0, 75, 76, 98, 98, 99, 104, 127, 141, 146, 165, 178, 187, 188, 218, 218, 236, 280, 287, 291, 291, 297, 311, 318, 320, 330, 331, 345, 387, 416, 416, 422, 438, 472, 479, 480, 480, 506, 507, 512, 543, 572, 579, 609, 614, 614, 659, 659, 671, 684, 690, 715], "ζ = 1/3*": [70, 70, 77, 79, 85, 85, 103, 103, 126, 126, 128, 130, 170, 171, 180, 188, 221, 221, 244, 244, 259, 275, 287, 287, 300, 300, 333, 333, 351, 358, 413, 413, 422, 431, 431, 446, 465, 469, 470, 470, 542, 542, 567, 583, 585, 585, 592, 592, 649, 649, 672, 672, 690, 694], "ζ = 1/2": [41, 67, 72, 73, 82, 85, 86, 104, 107, 121, 128, 142, 169, 174, 203, 210, 216, 226, 239, 240, 250, 266, 279, 286, 300, 304, 335, 343, 348, 350, 411, 411, 425, 435, 440, 441, 463, 472, 473, 473, 538, 546, 557, 558, 575, 616, 616, 616, 633, 637, 660, 673, 695, 701]}, "(0, 0, ζ)": {"ζ = 0": [0, 0, 0, 75, 75, 98, 98, 104, 104, 127, 140, 146, 178, 182, 187, 187, 218, 218, 263, 280, 280, 291, 291, 297, 311, 318, 318, 330, 331, 345, 386, 387, 416, 416, 472, 472, 479, 480, 480, 484, 506, 512, 543, 543, 609, 609, 614, 614, 659, 659, 671, 684, 696, 715], "ζ = 1/4*": [27, 27, 42, 67, 67, 101, 101, 105, 105, 109, 144, 153, 179, 181, 192, 192, 213, 214, 266, 282, 282, 286, 289, 289, 320, 321, 323, 329, 329, 343, 391, 391, 412, 412, 474, 474, 479, 479, 480, 483, 507, 512, 549, 549, 588, 588, 632, 632, 656, 656, 673, 680, 702, 715], "ζ = 1/2": [50, 50, 50, 50, 79, 79, 104, 104, 104, 104, 152, 152, 180, 180, 203, 203, 203, 203, 274, 274, 286, 286, 286, 286, 325, 325, 325, 325, 335, 335, 401, 401, 402, 402, 476, 476, 476, 476, 482, 482, 510, 510, 565, 565, 565, 565, 647, 647, 647, 647, 676, 676, 711, 711]}}, "density_of_states": {"bin_width_cm-1": 40, "percent_of_modes": [0, 7, 10, 5, 5, 6, 6, 8, 8, 0, 8, 9, 1, 4, 7, 4, 6, 4]}, "mean_frequency_cm-1": 351, "mean_frequency_by_element_cm-1": {"Bi": 91, "Ni": 235, "I": 270, "O": 428}, "debye_temperature_of_the_mean_frequency_K": 674, "widest_gap_cm-1": 24, "branch_groups": [{"branches": 30, "range_cm-1": [0, 362], "kinetic_energy_percent": {"O": 47, "Bi": 20, "Ni": 18, "I": 14}}, {"branches": 24, "range_cm-1": [386, 715], "kinetic_energy_percent": {"O": 91}}], "zero_point_energy_meV_per_atom": 65.3, "vibrational_free_energy_meV_per_atom": {"50 K": 65, "100 K": 63, "200 K": 53, "298 K": 35, "600 K": -54, "1000 K": -229}, "vibrational_entropy_J_per_K_mol_atoms": {"50 K": 1.8, "100 K": 5.7, "200 K": 13.7, "298 K": 20.6, "600 K": 35.6, "1000 K": 47.7}, "isochoric_heat_capacity_J_per_K_mol_atoms": {"50 K": 3.6, "100 K": 8.1, "200 K": 15.2, "298 K": 19.1, "600 K": 23.2, "1000 K": 24.3}, "isochoric_specific_heat_at_298_K_J_per_g_K": 0.351, "mean_on_site_force_constant_N_per_m": {"Bi": 136, "Ni": 225, "I": 795, "O": 201}, "rms_displacement_along_one_axis_at_298_K_Å": {"Bi": 0.079, "Ni": 0.072, "I": 0.06, "O": 0.089}, "rms_displacement_along_one_axis_at_0_K_Å": {"Bi": 0.032, "Ni": 0.039, "I": 0.029, "O": 0.057}, "rms_displacement_by_axis_at_298_K_Å": {"Bi": {"c": 0.076, "perpendicular to c": 0.08}, "Ni": {"c": 0.084, "perpendicular to c": 0.065}, "I": {"c": 0.066, "perpendicular to c": 0.057}, "O": {"c": 0.094, "perpendicular to c": 0.086}}}, "structure": {"cell": {"a": 5.196, "c": 9.91}, "sites": [["Bi", "2b", 0, 0, 0], ["Ni", "2c", "1/3", "2/3", 0.25], ["I", "2d", "2/3", "1/3", 0.25], ["O", "12i", 0.0216, 0.3784, 0.6422]], "relaxed_in": "r²SCAN", "starting_structure": "a calculated one from the Alexandria database"}, "ground_state": {"method": "r²SCAN", "program": "dft", "energy_above_hull_meV_per_atom": 0, "magnetic_order": "antiferromagnetic"}, "notes_on_the_results": {"notes": ["The optical frequencies at Γ are without the shift of the longitudinal modes, which takes none above the highest.", "The zone's boundary is listed only where a wave doubles the cell. The softest mode there has 54% of its kinetic energy on Bi, 19% on I, 17% on O and 10% on Ni, and moves the atoms mostly perpendicular to c.", "The forces are those of its calculated antiferromagnetic order at 0 K.", "The remaining notes are on the crystal's structure and ground state.", "The ground state's band edges weren't searched for again with spin–orbit coupling, so its gap with that may be too wide.", "Without a U, the gap in r²SCAN of a compound with moments on an open d shell can be several times too narrow."]}, "run_times": {"this_property": ["r²SCAN single point, 134 runs (spin-polarised): from 45 s (36 atoms, 64 k-points) to 12 min (72 atoms, 32 k-points) on 16 vCPUs (Intel Xeon), summing to 8.6 h.", "PBEsol+U single point, 2 runs (36 atoms, spin-polarised): 55 s (24 k-points) and 56 s (90 k-points) on 4 vCPUs.", "PBEsol+U relaxation (36 atoms, 24 k-points, spin-polarised, 5 steps): 46 s on 4 vCPUs (Intel Xeon 6975P-C).", "PBEsol+U single point with band energies, 2 runs (36 atoms, 90 k-points, spin-polarised): 4 s (bands at 46 k-points) and 5 s (bands at 75 k-points) on one H100 GPU.", "PBEsol+U single point with band energies (36 atoms, 90 k-points, bands at 10 k-points, spin-polarised): 3.2 min on 4 vCPUs (Intel Xeon Platinum 8488C).", "PBEsol+U DFPT permittivity and Born charges with their ground state (36 atoms, 45 k-points, 112-point k-mesh for the density and further k-points of its own for the field's response, spin-polarised): 23 s on one H100 GPU.", "phonopy, phonon spectrum and thermal properties from given force constants (18 atoms): 7 s on 4 vCPUs (AMD EPYC).", "phonopy, phonon density of states from given force constants (18 atoms): 4 s on 4 vCPUs (AMD EPYC).", "phonopy, phonon dispersion from given force constants (18 atoms): 2 s on 4 vCPUs (AMD EPYC).", "Together these used 138 vCPU-hours and 32 s of an H100."]}}